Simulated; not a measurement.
{"formula": "LaNi3Au2", "space_group": "P6/mmm", "property": "plasma frequency and Fermi velocity", "method": {"name": "r²SCAN", "program": "The DFT code and BoltzTraP2 26.3.1", "known_error": "In our tests on 28 metals, its plasma frequencies missed the measured ones by 13% in the median and were mostly too high, most of all in the magnets Fe and FeSn, at 1.7 and 2.6 times the measured."}, "notes": ["BoltzTraP2 interpolated the bands from 1024 irreducible k-points. The sums over the Fermi surface are at 300 K, without spin–orbit coupling. The plasma frequency is Drude's, unscreened. All electrons are taken to have one mean free path λ, which isn't calculated. Correlations that make electrons heavier are left out.", "These are the figures of the magnetic order that is given, and can change much with that order."], "caution": "The crystal's structure or ground state is in some doubt; see the notes after the results.", "structure": {"cell": {"a": 5.285, "c": 4.188}, "sites": [["La", "1a", 0, 0, 0], ["Ni", "3g", 0.5, 0, 0.5], ["Au", "2c", "1/3", "2/3", 0]], "relaxed_in": "r²SCAN", "starting_structure": "a calculated one from the Alexandria database"}, "values": {"plasma_frequency_eV": 3.37, "rms_fermi_velocity_1e5_m_per_s": 3.27, "resistivity_times_mean_free_path_1e-16_ohm_m2": 16.2, "lowest_plasma_frequency_eV": 2.91, "highest_plasma_frequency_eV": 4.14, "resistivity_times_mean_free_path_along_best_axis_1e-16_ohm_m2": 12.4, "resistivity_times_mean_free_path_along_worst_axis_1e-16_ohm_m2": 19.2, "spin_polarisation_of_current_percent": 3}, "ground_state": {"method": "r²SCAN", "program": "dft", "energy_above_hull_meV_per_atom": 112, "magnetic_order": "ferromagnetic", "kind_of_order_is_decided_in_this_method": false}, "notes_on_the_results": {"notes": ["The plasma frequency is 2.91 eV in the ab plane and 4.14 along c, with a root mean square of 3.37.", "The resistivity times λ is 19.2 × 10⁻¹⁶ Ω m² in the ab plane and 12.4 along c, with a harmonic mean of 16.2.", "The mean plasma frequency is 2.42 eV for the majority spin and 2.35 eV for the minority spin, which add in squares. In these sums the two spins have 0.23 and 0.46 states per eV and atom, with root-mean-square velocities of 4.09 and 2.79 × 10⁵ m/s. With one relaxation time, the current's spin polarisation is 3%, in favour of the majority spin.", "The remaining notes are on the crystal's structure and ground state.", "The magnetic order is undecided, since the lowest states are too close to rank with confidence. DFT often gives a metal weak moments that the real one lacks, so this one's may not be real."]}, "run_times": {"this_property": ["r²SCAN single point with band energies (6 atoms, 1,200 k-points, bands at 72 k-points, spin-polarised): 31 s on 4 vCPUs (AMD EPYC).", "r²SCAN single point with band energies, 7 runs (6 atoms, 1,200 k-points, spin-polarised): from 14 s (bands at 180 k-points) to 23 s (bands at 320 k-points) on 16 vCPUs (AMD EPYC), summing to 2.2 min.", "BoltzTraP2, band interpolation and Boltzmann transport, 4 runs (6 atoms, 12 bands): from 6 s (72 irreducible k-points) to 17 s (1,024 irreducible k-points) on 4 vCPUs (Intel Xeon), summing to 40 s.", "Together these used 40 vCPU-minutes."]}}